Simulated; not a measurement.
{"formula": "Sc4NiZn2Ga", "space_group": "R-3m", "property": "orbital make-up of the electronic states", "method": {"name": "r²SCAN, with Löwdin's projections of the states", "program": "our DFT code", "known_error": "In our tests on 61 crystals, our DFT code and VASP agreed within 0.05 eV on a centre and 1 point on a share nine times in ten, but another choice of orbitals often changes a share by 10 to 60% of itself, and typically moves a centre by 0.1 eV, or by 0.3 for an early metal's d and 0.7 for a metal's p."}, "notes": ["Our DFT code projects the states on free atoms' orbitals, made orthogonal by Löwdin's method, and our own script averages over energy, so counts and shares are approximate.", "A shell's centre is the mean energy of the middle 80% of its filled states, over all its element's atoms, and its marks are the means around their 10% and 90% points. Its count includes its share of the bonds, so a formally empty shell has one too.", "In our tests against measurement (in arXiv:1505.05245 and arXiv:2007.11150), r²SCAN put the d states of Zn and Cd 1.6 to 3.2 eV too high.", "Energies are from the Fermi level, and states are counted down to −12 eV, or −17 for Sc 3d, Zn 3d, Ga 4s and Ga 4p. A shell may have gaps between its marks, so its centre is a mean and needn't be a level. Weight in a distant band can pull a mark far out, and the centre too.", "Densities of states are of both spins, and are converged to about 5%, except beside narrow peaks and in dips. Those at the Fermi level are averaged over about 0.1 eV, so beside a steep edge they take in its tail.", "The rest of the states lies in shells that aren't named, such as most elements' outer s, or in no orbital, as between the atoms. Most metals' empty p shells aren't projected on, so their neighbours' counts and shares take in part of that weight.", "The d shell of Sc is wide enough to take in part of the neighbours' states, so its weight in the filled states and at the Fermi level can be too high."], "structure": {"cell": {"a": 4.655, "c": 22.678}, "sites": [["Sc", "6c", 0, 0, 0.1206], ["Sc", "6c", 0, 0, 0.3715], ["Ni", "3a", 0, 0, 0], ["Zn", "6c", 0, 0, 0.2488], ["Ga", "3b", 0, 0, 0.5]], "relaxed_in": "r²SCAN", "starting_structure": "a calculated one from the Alexandria database"}, "values": {"filled_shells": {"Sc 3d": {"electrons_per_atom": 2.0, "centre_eV": -1.79, "lower_mark_eV": -4.7, "upper_mark_eV": -0.3}, "Ni 3d": {"electrons_per_atom": 8.8, "centre_eV": -2.03, "lower_mark_eV": -2.4, "upper_mark_eV": -1.3}, "Zn 3d": {"electrons_per_atom": 9.9, "centre_eV": -7.42, "lower_mark_eV": -7.5, "upper_mark_eV": -7.4}, "Ga 4s": {"electrons_per_atom": 1.3, "centre_eV": -6.61, "lower_mark_eV": -8.1, "upper_mark_eV": -4.0}, "Ga 4p": {"electrons_per_atom": 3.0, "centre_eV": -2.35, "lower_mark_eV": -5.4, "upper_mark_eV": -0.8}}, "states_at_the_fermi_level_per_eV_per_atom": 0.58, "mean_states_per_eV_per_atom_in_ranges_from_the_fermi_level": {"−1.5 to 0 eV": 0.61, "−0.3 to 0 eV": 0.61, "0 to 0.3 eV": 0.55, "0 to 1.5 eV": 0.85}, "shares_at_the_fermi_level_percent": {"Sc 3d": 65, "Ni 3d": 10, "Ga 4p": 6, "Zn 3d": 1, "the rest": 18}, "states_at_the_fermi_level_per_eV_per_atom_of_its_element": {"Sc 3d": 0.76, "Ni 3d": 0.47, "Zn 3d": 0.015, "Ga 4s": 0.008, "Ga 4p": 0.26}}, "ground_state": {"method": "r²SCAN", "program": "our DFT code", "energy_above_hull_meV_per_atom": 20, "magnetic_order": "none"}, "notes_on_the_results": {"notes": ["Within 1.5 eV of the Fermi level the density of states, per eV and atom and averaged over about 0.1 eV, is highest (1.34) at +1.35 eV. Within 1.5 eV of the Fermi level it is lowest (0.30) at +0.85 eV."]}, "run_times": {"this_property": ["Our DFT code, r²SCAN single point with density of states (8 atoms, 9×9×9 k-mesh, 17×17×17 k-mesh for the density of states): 26 s on 16 vCPUs (AMD EPYC)."]}}